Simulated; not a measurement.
{"formula": "RbI3", "space_group": "Pnma", "property": "point defect", "of": {"defect": "Br on I's site", "site": ["I", "4c", 0.3428, 0.25, 0.3468]}, "method": {"name": "r²SCAN+rVV10 supercell at one k-point, searched from several starting structures in PBEsol, corrected for its size, and set against HSE06's band edges", "program": "VASP 6.6.1, with our DFT code for the band edges and the permittivity, and pydefect 0.10.1 for the correction"}, "notes": ["Charges from +2 to −4 were calculated, in a supercell of 48 atoms whose images lie 9.7 Å apart. There, at one mean-value k-point, away from Γ, VASP relaxed 23 defect structures with PBEsol, and then, with r²SCAN+rVV10, the best at each charge that the defect held. A relaxation stops, often at its first step in the second functional, once it is predicted to gain under 4 meV more in the first or 8 meV in the second, and that gain is counted. One that runs out of steps may have up to 50 meV left. The size correction (after Kumagai and Oba) uses a static permittivity of 4.9 to 10.8 by axis. Of three sites it is on the one that is lowest at a charge of 0, by 0.18 and 0.44 eV in PBEsol. Its other charges were started only there, and on another site its levels may differ.", "An electron that might trap itself beside it wasn't sought. Only the nearest neighbours are listed, so longer bonds may be left out.", "The remaining notes are on the crystal's structure and ground state.", "The gap of a halide in r²SCAN+rVV10 is typically 25 to 35% too narrow, by our tests.", "With spin–orbit coupling a gap in r²SCAN+rVV10 is usually too narrow, so it needn't be nearer the real one than the gap without."], "caution": "Some of these results are doubtful; see the notes after them.", "structure": {"cell": {"a": 10.742, "b": 6.556, "c": 9.73}, "sites": [["Rb", "4c", 0.1695, 0.25, 0.0272], ["I", "4c", 0.1253, 0.25, 0.5443], ["I", "4c", 0.3428, 0.25, 0.3468], ["I", "4c", 0.4228, 0.25, 0.7625]], "relaxed_in": "r²SCAN+rVV10", "starting_structure": "a calculated one from the Materials Project"}, "values": {"stable_charges": null, "transition_levels": null, "formation_energy_with_fermi_level_at_valence_band_top_eV": null, "formation_energy_with_fermi_level_in_mid_gap_eV": null}, "ground_state": {"method": "r²SCAN+rVV10", "program": "our DFT code", "energy_above_hull_meV_per_atom": 0, "magnetic_order": "none"}, "notes_on_the_results": {"notes": ["The band edges are HSE06's, by our DFT code, 2.6 eV apart. Aligned by the mean electrostatic potential, HSE06's valence-band top lies 0.37 eV below r²SCAN+rVV10's, and its conduction-band bottom 0.24 eV above r²SCAN+rVV10's, whose gap is 1.97 eV with the supercell's settings. These values leave out spin–orbit coupling, which narrows the ground state's gap by 0.15 eV. Unless it is said below, a deep level stays put while those edges move, so its depth changes by that edge's shift.", "The defect's levels aren't settled, since at a charge of −2 and −3 the whole cell rearranged. Started from the same rearrangement, the perfect supercell gains nothing that matters in PBEsol, so the rearrangement is the defect's own, and reaches too far for this cell.", "The study goes on without counting those runs of the defect, so none of the numbers below is settled. That leaves no calculated state at a charge of −2 and −3, though one there may be stable. It may lie far lower, so any formation energy below may be far too high, and any charge beyond those that were calculated is a guess. As the Fermi level rises through the gap, the defect's charge goes from 0 to −1. (0/−1) lies 2.03 eV above the valence-band top and 0.55 eV below the conduction-band bottom.", "At a charge of 0, it has 1 I at 2.88 Å and 1 Rb at 3.46 Å, where I had 1 I at 3.02 Å and 1 Rb at 3.62 Å. At a charge of −1, with one unpaired electron and 86% of the atoms' spin on two I, it has 4 Rb at 3.37 to 3.47 Å and 1 I at 3.44 Å, where I had 1 I at 3.02 Å and 1 Rb at 3.62 Å, and lies 0.5 Å off the site.", "Formation energy, not settled: 0.53 eV with the Fermi level in mid-gap (0.53 eV at the valence-band top and −0.02 eV at the conduction-band bottom), with chemical potentials, counted from the elements at 0 K, of −1.08 eV for Br and −0.10 eV for I, in equilibrium with Br₂ gas at 1000 K and 1 bar and solid RbI from the Materials Project. By these energies the crystal can't form from I₂ at 1000 K and 1 bar (−1.06 eV for I), so the growth that needs the least of that gas is taken, whether or not it is the best. Where the energy is below zero, the defect would form until it had moved the Fermi level.", "At a charge of −1 the defect can capture a hole from the valence-band top, which frees 2.03 eV. Its luminescence isn't settled, since its levels aren't, so these numbers are only for information. The atoms then move, by 11.7 amu^½ Å in mass-weighted distance, and give 1.05 eV to phonons, so the emission peaks at 0.98 eV. Of that relaxation, 0.09 eV is the correction for the cell's size, mostly for the ions' polarisation beyond it. The motion and its forces are only those within the cell. By the forces that set off that motion, the phonons' mean energy is 8 meV, and so the Huang–Rhys factor is 129. That makes the band 0.22 eV wide at half its height in the cold, and 0.55 eV at 300 K. The two states' parabolas cross 0.23 eV up, which is the classical barrier to capture without light. Any error in HSE06's gap passes into these energies.", "At a charge of −2, −3 and −4 at least one starting structure didn't settle, or rearranged the whole cell, and is left out.", "These further numbers aren't settled. A state at a charge of −3 isn't counted, since the whole cell rearranged. If it is counted, then by r²SCAN+rVV10's own states, at 0, −1 and −3, (0/−3) lies 0.74 eV below the conduction-band bottom. At a charge of +1 the search for a trapped hole found one that is bound by 0.34 eV, but only 21% of it lies on its leading atom. The distortion that traps the hole costs 0.31 eV, so that its light would peak at 1.93 eV."], "on_the_method": {"known_error": "This sort of defect wasn't checked systematically, but donors' levels deeper than 0.1 eV were 0.4 eV from measured ones on average, and anion vacancies' 0.6 eV; formation energies were 0.5 eV off for Schottky and Frenkel pairs, nearly all in halides, and a like calculation of neutral oxygen vacancies was 0.8 eV off."}}, "run_times": {"this_property": ["Our DFT code, r²SCAN single point, 2 runs (16 atoms): 20 s (16 k-points) and 33 s (60 k-points) on 4 vCPUs (AMD EPYC).", "Our DFT code, r²SCAN single point with band energies, 3 runs (16 atoms, 16 k-points): from 17 s (bands at 27 k-points) to 28 s (bands at 54 k-points) on 16 vCPUs (AMD EPYC), summing to 71 s.", "Our DFT code, r²SCAN single point with band energies (16 atoms, 16 k-points, bands at 4 k-points): 17 s on 4 vCPUs (AMD EPYC).", "Our DFT code, HSE06 single point with band energies (16 atoms, 16 k-points, bands at 3 k-points): 3.0 min on 32 vCPUs (AMD EPYC).", "Our DFT code, r²SCAN single point with band energies (16 atoms, 45 k-points, bands at 4 k-points): 22 s on 4 vCPUs (AMD EPYC).", "Our DFT code, r²SCAN DFPT Γ-point phonons, permittivity and Born charges with their ground state (16 atoms, 24 k-points, further k-points of its own for the field's response): 46 s on 16 vCPUs (AMD EPYC).", "pydefect, finite-size charge corrections, 33 runs: 2 to 4 s each on 4 vCPUs, summing to 73 s.", "Its runs, timed or not, include those on the perfect crystal, and any on an element, but not those behind its hull of competing phases."]}}